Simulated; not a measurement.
{"formula": "Y2Ir3Ge", "space_group": "R-3m", "property": "orbital make-up of the electronic states", "method": {"name": "r²SCAN, with Löwdin's projections of the states", "program": "our DFT code", "known_error": "In our tests on 61 crystals, our DFT code and VASP agreed within 0.05 eV on a centre and 1 point on a share nine times in ten, but another choice of orbitals often changes a share by 10 to 60% of itself, and typically moves a centre by 0.1 eV, or by 0.3 for an early metal's d and 0.7 for a metal's p."}, "notes": ["Our DFT code projects the states on free atoms' orbitals, made orthogonal by Löwdin's method, and our own script averages over energy, so counts and shares are approximate.", "A shell's centre is the mean energy of the middle 80% of its filled states, over all its element's atoms, and its marks are the means around their 10% and 90% points. Its count includes its share of the bonds, so a formally empty shell has one too.", "Energies are from the Fermi level, and states are counted down to −12 eV, or −17 for Y 4d, Ge 4s and Ge 4p. A shell may have gaps between its marks, so its centre is a mean and needn't be a level. Weight in a distant band can pull a mark far out, and the centre too.", "Densities of states are of both spins, and are converged to about 5%, except beside narrow peaks and in dips. Those at the Fermi level are averaged over about 0.1 eV, so beside a steep edge they take in its tail.", "The rest of the states lies in shells that aren't named, such as most elements' outer s, or in no orbital, as between the atoms. Most metals' empty p shells aren't projected on, so their neighbours' counts and shares take in part of that weight.", "The d shell of Y is wide enough to take in part of the neighbours' states, so its weight in the filled states and at the Fermi level can be too high.", "These states are calculated without spin–orbit coupling, which would split Ir 5d."], "structure": {"cell": {"a": 5.547, "c": 12.022}, "sites": [["Y", "6c", 0, 0, 0.3742], ["Ir", "9d", 0.5, 0, 0.5], ["Ge", "3a", 0, 0, 0]], "relaxed_in": "r²SCAN", "starting_structure": "a calculated one from the Alexandria database"}, "values": {"filled_shells": {"Y 4d": {"electrons_per_atom": 2.1, "centre_eV": -2.86, "lower_mark_eV": -6.0, "upper_mark_eV": -0.5}, "Ir 5d": {"electrons_per_atom": 8.0, "centre_eV": -2.84, "lower_mark_eV": -5.0, "upper_mark_eV": -0.8}, "Ge 4s": {"electrons_per_atom": 1.3, "centre_eV": -9.92, "lower_mark_eV": -11.0, "upper_mark_eV": -4.3}, "Ge 4p": {"electrons_per_atom": 2.8, "centre_eV": -4.42, "lower_mark_eV": -6.6, "upper_mark_eV": -1.4}}, "states_at_the_fermi_level_per_eV_per_atom": 0.59, "mean_states_per_eV_per_atom_in_ranges_from_the_fermi_level": {"−1.5 to 0 eV": 0.83, "−0.3 to 0 eV": 0.57, "0 to 0.3 eV": 0.5, "0 to 1.5 eV": 0.44}, "shares_at_the_fermi_level_percent": {"Ir 5d": 47, "Y 4d": 27, "Ge 4p": 9, "Ge 4s": 1, "the rest": 16}, "states_at_the_fermi_level_per_eV_per_atom_of_its_element": {"Y 4d": 0.48, "Ir 5d": 0.55, "Ge 4s": 0.036, "Ge 4p": 0.33}}, "ground_state": {"method": "r²SCAN", "program": "our DFT code", "energy_above_hull_meV_per_atom": 52, "magnetic_order": "none"}, "notes_on_the_results": {"notes": ["Within 1.5 eV of the Fermi level the density of states, per eV and atom and averaged over about 0.1 eV, is highest (1.05) at −1.05 eV. Within 1.5 eV of the Fermi level it is lowest (0.36) at +1.10 eV."]}, "run_times": {"this_property": ["Our DFT code, r²SCAN single point with density of states (6 atoms, 8×8×8 k-mesh, 15×15×15 k-mesh for the density of states): 21 s on 16 vCPUs (Intel Xeon)."]}}